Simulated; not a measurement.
{"formula": "Cu2C5NH4SBr", "space_group": "Pc", "property": "large polarons", "method": {"name": "r²SCAN, by Fröhlich's model and Feynman's solution of it, from the band masses, the Born charges and the vibrations at Γ", "program": "dft", "known_error": "In our tests on six simple semiconductors and halides, the electrons' coupling lay within 20% of the value that follows from measurements in five (listed by Devreese, arXiv:cond-mat/0004497) and was half of it in CuCl (whose measured phonon we took from memory), and holes, edges of d or f bands and compounds of Pb, Bi or Po weren't tested."}, "notes": ["Spin–orbit coupling is left out. Where an edge is made of the levels of Br, other than s levels, it can change that carrier's mass severalfold, and the other values change with the mass.", "Masses are in electron masses, at the polar phonons' energy from each band edge, and α is the Fröhlich coupling. The model leaves out short-range forces, which can trap a carrier whatever its α.", "Here k is in the reciprocal vectors of the cell that is given.", "The remaining notes are on the crystal's structure and ground state.", "r²SCAN binds monovalent Cu in halides too weakly against divalent Cu and the metal, by 0.3 to 0.5 eV for each Cu atom in our tests against measurement. So it makes the real CuCl, CuBr and CuI unstable, and halides with less Cu too stable.", "r²SCAN puts Cu's and Ag's filled d levels too high, so such a compound's gap is typically 0.6 to 1.1 eV too narrow, and can close."], "values": {"electron_frohlich_coupling": 2.0, "electron_polaron_binding_meV": 36, "electron_polaron_mass_m_e": 3.4, "hole_frohlich_coupling": 1.48, "hole_polaron_binding_meV": 28, "hole_polaron_mass_m_e": 1.7, "mean_longitudinal_polar_phonon_meV": 18}, "structure": {"cell": {"a": 3.937, "b": 7.891, "c": 11.72, "beta": 94.22}, "sites": [["N", "2a", 0, 0.2384, 0], ["H", "2a", 0.173, 0.3768, 0.3935], ["H", "2a", 0.2015, 0.315, 0.8509], ["H", "2a", 0.7372, 0.4905, 0.2074], ["H", "2a", 0.7903, 0.1913, 0.1537], ["Cu", "2a", 0.0133, 0.0076, 0.4692], ["Cu", "2a", 0.4612, 0.1301, 0.6661], ["C", "2a", 0.084, 0.4689, 0.453], ["C", "2a", 0.1012, 0.3596, 0.9293], ["C", "2a", 0.8431, 0.4577, 0.1276], ["C", "2a", 0.8717, 0.2898, 0.0976], ["C", "2a", 0.9552, 0.417, 0.5552], ["S", "2a", 0.946, 0.2024, 0.5991], ["Br", "2a", 0.4595, 0.0547, 0.328]], "relaxed_in": "r²SCAN", "starting_structure": "a measured one from the Crystallography Open Database"}, "ground_state": {"method": "r²SCAN", "program": "dft", "energy_above_hull_meV_per_atom": 233, "magnetic_order": "none"}, "notes_on_the_results": {"notes": ["ε∞ is 4.32 and ε₀ is 5.26, and 1/ε∞ − 1/ε₀, as a mean over directions, is 0.0424. The longitudinal polar modes that screen most lie between 9 and 62 meV. One mean stands for them only roughly.", "Electrons, at the zone-boundary point k = (0.5, 0.5, 0): the conductivity mass is 2.3, and α uses ⟨√m⟩² = 2.4. Summed over the polar modes, α is 2.00, and with a mean phonon of 18 meV the length √(ħ/2mω) is 9.5 Å. The polaron is bound by 36.2 meV, and its mass is 3.4.", "Holes, at Γ: the conductivity mass is 1.1, and α uses ⟨√m⟩² = 1.8. Summed over the polar modes, α is 1.48, and with a mean phonon of 19 meV the length √(ħ/2mω) is 10.6 Å. The polaron is bound by 28.4 meV, and its mass is 1.7. With the band's anisotropy, the coupling adds to the polaron's mass, to first order, as α = 2.37 would in a round band. By direction and band, the masses run from about 0.48 to 18 or more, so one mass stands for them only roughly.", "Each band within 0.12 eV of an edge is calculated out to 0.4 Å⁻¹ from it, and interpolated smoothly between the calculated directions. The conductivity mass is from the carriers' mean squared speed in those bands, by Boltzmann's weights. Their kT is set to two fifths of the phonons' energy, so that a parabolic band's current would be carried at that energy.", "For the coupling and the range of masses, a band is taken as a parabola in each direction, which understates α and the polaron's mass where it flattens further out. Where it doesn't reach the phonons' energy, the parabola is fitted where it comes nearest to that, and is rough. In the coupling, a split-off band counts by its Boltzmann factor at 300 K, or is left out if it's over 0.04 eV away and flat in some direction. A polaron's mass is the conductivity mass times the factor that Feynman's whole solution gives for the ellipsoid that best fits its band."]}, "run_times": {"this_property": ["r²SCAN DFPT Γ-point phonons, permittivity and Born charges with their ground state (28 atoms, 48 k-points, further k-points of its own for the field's response): 3.0 min on 16 vCPUs (Intel Xeon).", "r²SCAN single point with band energies, 2 runs (28 atoms, 24 k-points, bands at 105 k-points): 27 to 28 s each on 16 vCPUs (Intel Xeon).", "r²SCAN single point with band energies (28 atoms, 24 k-points, bands at 169 k-points): 2.9 min on 4 vCPUs (Intel Xeon).", "Together these used 74 vCPU-minutes."]}}